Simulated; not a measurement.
{"formula": "K2LiAlH6", "space_group": "R-3m", "property": "surface energy and band edges", "of": {"face": "(0 1 -1 2)", "termination": "K, with H at 0.23 Å beneath it as cut"}, "method": {"name": "r²SCAN on a slab, with HSE06 for the band edges that are marked so", "program": "dft", "known_error": "In our tests on ten faces, ionisation energies were on average 0.4 eV off in HSE06 and 0.8 in r²SCAN, and up to 1.1 and 1.7 too low (MgO), and seven faces' affinities 0.3 and 0.4 eV off on average, and up to 0.9 and 1.2; the surface energy is untested."}, "notes": ["The cut breaks 30.0 K–H (2.79 to 2.88 Å) and 3.7 Li–H (2.02 Å) bonds per nm², for the two new faces together.", "The slab is bare and stoichiometric. A learned potential (PET-OMat) chose its cut and starting positions, from which r²SCAN relaxed it, with its middle held. A reconstruction may have been missed.", "The remaining notes are on the crystal's structure and ground state.", "The gap in r²SCAN is typically 20 to 30% too narrow, by our tests."], "structure": {"cell": {"a": 5.564, "c": 27.142}, "sites": [["K", "6c", 0, 0, 0.127], ["K", "6c", 0, 0, 0.2863], ["Li", "6c", 0, 0, 0.4075], ["Al", "3a", 0, 0, 0], ["Al", "3b", 0, 0, 0.5], ["H", "18h", 0.1445, 0.8555, 0.4608], ["H", "18h", 0.1512, 0.8488, 0.0372]], "relaxed_in": "r²SCAN", "starting_structure": "a calculated one from the Materials Project", "slab": {"atoms": 100, "thickness_A": 22.7, "surface_cell": {"a": 5.56, "b": 9.6, "gamma": 90.0}}}, "values": {"surface_energy_J_per_m2": 0.35, "ionisation_energy_eV": 3.52, "electron_affinity_eV": 0.26, "ionisation_energy_hse06_eV": 3.88, "electron_affinity_hse06_eV": 0.19, "tensile_surface_stress_averaged_over_directions_N_per_m": 0.1, "outer_atoms_move_out_from_slab_middle_A": {"K": -0.2}}, "ground_state": {"method": "r²SCAN", "program": "dft", "energy_above_hull_meV_per_atom": 0, "magnetic_order": "none"}, "run_times": {"this_property": ["The learned potential PET-OMat, first guess at the structure, which DFT may not use (20 atoms): 13 s on 4 vCPUs (AMD EPYC).", "The learned potential PET-OMat, screening and relaxations of candidate slabs, 5 runs: from 2.4 min (at most 200 atoms, 1 face) to 8.2 min (at most 128 atoms, 13 faces) on 16 vCPUs, summing to 21 min.", "r²SCAN relaxation in a fixed cell, 2 runs (6 k-points, cell with vacuum): 10 s (60 atoms, 4 steps) and 27 s (80 atoms, 5 steps) on 16 vCPUs (AMD EPYC).", "r²SCAN single point (60 atoms, 12 k-points, cell with vacuum): 16 s on 16 vCPUs (AMD EPYC).", "r²SCAN single point, 2 runs: 12 s (20 atoms, 72 k-points) and 25 s (40 atoms, 36 k-points) on 4 vCPUs (Intel Xeon 6975P-C).", "r²SCAN single point (80 atoms, 12 k-points, cell with vacuum): 4 s on one H100 GPU.", "r²SCAN relaxation in a fixed cell, 2 runs (6 k-points, cell with vacuum): 19 s (100 atoms, 3 steps) and 39 s (120 atoms, 4 steps) on 16 vCPUs (AMD EPYC).", "r²SCAN single point, 15 runs: from 8 s (60 atoms, 6 k-points, cell with vacuum) to 2.7 min (100 atoms, 60 k-points, cell with vacuum) on 16 vCPUs (AMD EPYC), summing to 15 min.", "r²SCAN single point, 2 runs (20 atoms): 8 s (56 k-points) and 15 s (96 k-points) on 4 vCPUs (AMD EPYC).", "r²SCAN single point with band energies, 2 runs (12 k-points, bands at 18 k-points, cell with vacuum): 48 s (100 atoms) and 54 s (120 atoms) on 16 vCPUs (AMD EPYC).", "r²SCAN single point with band energies, 2 runs (20 atoms, bands at 1 k-point): 5 s (25 k-points) and 5 s (32 k-points) on 4 vCPUs (AMD EPYC).", "HSE06 single point with band energies (20 atoms, 25 k-points, bands at 1 k-point): 10 s on 16 vCPUs (AMD EPYC).", "HSE06 single point, 2 runs (6 k-points, cell with vacuum): 41 s (60 atoms) and 85 s (80 atoms) on 16 vCPUs (AMD EPYC).", "Together these used 11 vCPU-hours and 4 s of an H100.", "These runs were for 6 cuts of its faces together."]}}